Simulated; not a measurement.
{"series": "As on Al's site in AlN, at each charge, as a scatterer of heat", "what_changes": "the charge", "about": "These values are gathered from the members' own records, and the series may have further members that aren't given here. A pair of members is compared in the methods that have both. The methods disagree on it if two put it in opposite orders, each by more than any stated margin, and it's otherwise too close to tell if one is within that margin. Signs are counted likewise. A percentage is null where the mean size is within the margin. Agreement between methods doesn't show that they're right.", "quantities": [{"quantity": "the thermal resistivity that 1e20 defects per cm³ add at 300 K, in m K/kW", "methods_and_checks": ["Each value is from VASP's force constants in that method, our T-matrix for one defect, and phono3py's Boltzmann equation, with our own sum over the three lowest branches. HSE06 and PBEsol take part of their force constants from r²SCAN, so the three aren't independent. Scattering by free carriers is left out, and for dopants that give them the measured added resistivity is typically four times r²SCAN's. For other impurities r²SCAN's is typically off by a factor of 1.6, either way. Both missed our pass mark of 1.5. Defects nearly always lower the conductivity, so the tally of signs says little here."], "members": [{"member": "a charge of +2", "r²SCAN": 2.77, "HSE06": 2.74, "PBEsol": 3.04}, {"member": "a charge of 0", "r²SCAN": 5.87, "HSE06": 5.92, "PBEsol": 6.59}, {"member": "a charge of −1", "r²SCAN": 7.05, "HSE06": 7.1, "PBEsol": 7.9}, {"member": "a charge of −2", "note": "In r²SCAN the guest has moved 0.5 Å off the site of the Al that it replaces, so it isn't a plain substitution.", "r²SCAN": 8.35, "HSE06": 8.42, "PBEsol": 9.38}], "agreement": {"all methods": {"on_each_member's_sign": {"agree": 4, "disagree": 0}, "on_each_pair's_order": {"agree": 6, "disagree": 0}}, "HSE06 against r²SCAN": {"on_each_member's_sign": {"agree": 4, "disagree": 0}, "on_each_pair's_order": {"agree": 6, "disagree": 0}, "mean_difference": 0.035, "mean_absolute_difference_as_percent_of_the_mean_size": 0.8, "mean_absolute_difference_in_changes_between_members_as_percent_of_their_mean_size": 1.7}, "PBEsol against r²SCAN": {"on_each_member's_sign": {"agree": 4, "disagree": 0}, "on_each_pair's_order": {"agree": 6, "disagree": 0}, "mean_difference": 0.718, "mean_absolute_difference_as_percent_of_the_mean_size": 11.9, "mean_absolute_difference_in_changes_between_members_as_percent_of_their_mean_size": 13.4}}}, {"quantity": "the fall in the conductivity, as a mean over directions, at 300 K with 1e20 defects per cm³, in per cent", "methods_and_checks": ["Each value is from VASP's force constants in that method, our T-matrix for one defect, and phono3py's Boltzmann equation, with our own sum over the three lowest branches. HSE06 and PBEsol take part of their force constants from r²SCAN, so the three aren't independent. Scattering by free carriers is left out, and for dopants that give them the measured added resistivity is typically four times r²SCAN's. For other impurities r²SCAN's is typically off by a factor of 1.6, either way. Both missed our pass mark of 1.5. Defects nearly always lower the conductivity, so the tally of signs says little here."], "members": [{"member": "a charge of +2", "r²SCAN": 48.4, "HSE06": 47.8, "PBEsol": 48.3}, {"member": "a charge of 0", "r²SCAN": 66.6, "HSE06": 66.4, "PBEsol": 67.0}, {"member": "a charge of −1", "r²SCAN": 70.5, "HSE06": 70.4, "PBEsol": 70.9}, {"member": "a charge of −2", "note": "In r²SCAN the guest has moved 0.5 Å off the site of the Al that it replaces, so it isn't a plain substitution.", "r²SCAN": 73.9, "HSE06": 73.8, "PBEsol": 74.3}], "agreement": {"margin": 1.0, "all methods": {"on_each_member's_sign": {"agree": 4, "disagree": 0}, "on_each_pair's_order": {"agree": 6, "disagree": 0}}, "HSE06 against r²SCAN": {"on_each_member's_sign": {"agree": 4, "disagree": 0}, "on_each_pair's_order": {"agree": 6, "disagree": 0}, "mean_difference": -0.25, "mean_absolute_difference_as_percent_of_the_mean_size": 0.4, "mean_absolute_difference_in_changes_between_members_as_percent_of_their_mean_size": 2.0}, "PBEsol against r²SCAN": {"on_each_member's_sign": {"agree": 4, "disagree": 0}, "on_each_pair's_order": {"agree": 6, "disagree": 0}, "mean_difference": 0.275, "mean_absolute_difference_as_percent_of_the_mean_size": 0.5, "mean_absolute_difference_in_changes_between_members_as_percent_of_their_mean_size": 1.9}}}, {"quantity": "the guest's mean stiffness against being moved alone, as a change in per cent from that of the atom that it replaces", "methods_and_checks": ["Each value is from VASP's force constants in that method, our T-matrix for one defect, and phono3py's Boltzmann equation, with our own sum over the three lowest branches. HSE06 and PBEsol take part of their force constants from r²SCAN, so the three aren't independent. Scattering by free carriers is left out, and for dopants that give them the measured added resistivity is typically four times r²SCAN's. For other impurities r²SCAN's is typically off by a factor of 1.6, either way. Both missed our pass mark of 1.5."], "members": [{"member": "a charge of +2", "r²SCAN": 60.0, "HSE06": 68.0, "PBEsol": 59.0}, {"member": "a charge of 0", "r²SCAN": -20.0, "HSE06": -13.0, "PBEsol": -22.0}, {"member": "a charge of −1", "r²SCAN": -42.0, "HSE06": -37.0, "PBEsol": -44.0}, {"member": "a charge of −2", "note": "In r²SCAN the guest has moved 0.5 Å off the site of the Al that it replaces, so it isn't a plain substitution.", "r²SCAN": -39.0, "HSE06": -35.0, "PBEsol": -40.0}], "agreement": {"margin": 2.0, "all methods": {"on_each_member's_sign": {"agree": 4, "disagree": 0}, "on_each_pair's_order": {"agree": 5, "disagree": 0, "too_close_to_tell": 1}}, "HSE06 against r²SCAN": {"on_each_member's_sign": {"agree": 4, "disagree": 0}, "on_each_pair's_order": {"agree": 5, "disagree": 0, "too_close_to_tell": 1}, "mean_difference": 6.0, "mean_absolute_difference_as_percent_of_the_mean_size": 14.9, "mean_absolute_difference_in_changes_between_members_as_percent_of_their_mean_size": 4.3}, "PBEsol against r²SCAN": {"on_each_member's_sign": {"agree": 4, "disagree": 0}, "on_each_pair's_order": {"agree": 6, "disagree": 0}, "mean_difference": -1.5, "mean_absolute_difference_as_percent_of_the_mean_size": 3.7, "mean_absolute_difference_in_changes_between_members_as_percent_of_their_mean_size": 1.2}}}]}